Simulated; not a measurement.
{"formula": "IOF3", "space_group": "P2_12_12_1", "property": "effective masses", "method": {"name": "r²SCAN+rVV10 without spin–orbit coupling or phonons, as the bare bands' conductivity masses, averaged over each edge's carriers at 300 K", "program": "The DFT code and BoltzTraP2 26.3.1", "known_error": "In our tests against HSE06 with spin–orbit coupling, r²SCAN's mean masses were 8% off for the electrons of 12 semiconductors and 13% off for the holes of nine, which were mostly too light."}, "notes": ["A carrier's mass is the harmonic mean over directions.", "The distance to the next band is the least at one k-point, among the states within 0.1 eV of the edge.", "Spin–orbit coupling on its heavy atoms can change the masses markedly.", "Coordinates of k are in the reciprocal axes of the conventional cell.", "The remaining notes are on the crystal's structure and ground state.", "The gap of a halide in r²SCAN+rVV10 is typically 25 to 35% too narrow, by our tests.", "With spin–orbit coupling a gap in r²SCAN+rVV10 is usually too narrow, so it needn't be nearer the real one than the gap without."], "caution": "The crystal's structure or ground state is in some doubt; see the notes after the results.", "values": {"electron_mass_mₑ": 1.1, "electron_masses_by_direction_mₑ": {"along c": 0.73, "along b": 1.3, "along a": 1.4}, "electron_density_of_states_mass_mₑ": 1.6, "effective_density_of_conduction_states_at_300_K_per_cm3": 5.2e+19, "conduction_bottom_at": "near k = (0.22, 0, 0)", "distance_to_the_next_conduction_band_eV": 0.48, "hole_mass_mₑ": 1.7, "hole_masses_by_direction_mₑ": {"along b": 0.91, "along c": 2.7, "along a": 3.9}, "hole_density_of_states_mass_mₑ": 2.0, "effective_density_of_valence_states_at_300_K_per_cm3": 7.2e+19, "valence_top_at": "Γ", "distance_to_the_next_valence_band_eV": 0.02}, "structure": {"cell": {"a": 4.954, "b": 5.37, "c": 11.132}, "sites": [["I", "4a", 0.1563, 0.0667, 0.0903], ["O", "4a", 0.1854, 0.6578, 0.5315], ["F", "4a", 0.0335, 0.2813, 0.2197], ["F", "4a", 0.038, 0.0081, 0.6839], ["F", "4a", 0.1787, 0.1222, 0.4611]], "relaxed_in": "r²SCAN+rVV10", "starting_structure": "a calculated one from the Materials Project"}, "ground_state": {"method": "r²SCAN+rVV10", "program": "dft", "energy_above_hull_meV_per_atom": 6, "magnetic_order": "none"}, "notes_on_the_results": {"notes": ["The remaining notes are on the crystal's structure and ground state.", "Learned potentials relaxed some other structures of this formula and put them higher, and DFT didn't calculate them, so one may still be lower."]}, "run_times": {"this_property": ["r²SCAN+rVV10 single point with band energies, 6 runs (20 atoms, 32 k-points): from 12 s (bands at 42 k-points) to 36 s (bands at 320 k-points) on 16 vCPUs (AMD EPYC), summing to 2.5 min.", "BoltzTraP2, band interpolation and Boltzmann transport (20 atoms, 7 bands, 487 irreducible k-points): 15 s on 4 vCPUs (AMD EPYC).", "Together these used 41 vCPU-minutes."]}}